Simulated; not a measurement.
{"formula": "LaTaN2", "space_group": "R-3m", "property": "orbital make-up of the electronic states", "method": {"name": "r²SCAN, with Löwdin's projections of the states", "program": "our DFT code", "known_error": "In our tests on 61 crystals, our DFT code and VASP agreed within 0.05 eV on a centre and 1 point on a share nine times in ten, but another choice of orbitals often changes a share by 10 to 60% of itself, and typically moves a centre by 0.1 eV, or by 0.3 for an early metal's d and 0.7 for a metal's p."}, "notes": ["Our DFT code projects the states on free atoms' orbitals, made orthogonal by Löwdin's method, and our own script averages over energy, so counts and shares are approximate.", "A shell's centre is the mean energy of the middle 80% of its filled states, over all its element's atoms, and its marks are the means around their 10% and 90% points. Its count includes its share of the bonds, so a formally empty shell has one too.", "What a shell has below the lowest energy that is counted, as in the 2s bands of N, O and F, is left out, so its count can be short.", "Energies are from the Fermi level, and states are counted down to −12 eV. A shell may have gaps between its marks, so its centre is a mean and needn't be a level. Weight in a distant band can pull a mark far out, and the centre too.", "Densities of states are of both spins, and are converged to about 5%, except beside narrow peaks and in dips. Those at the Fermi level are averaged over about 0.1 eV, so beside a steep edge they take in its tail.", "The rest of the states lies in shells that aren't named, such as most elements' outer s, or in no orbital, as between the atoms. Most metals' empty p shells aren't projected on, so their neighbours' counts and shares take in part of that weight.", "The d shell of La is wide enough to take in part of the neighbours' states, so its weight in the filled states and at the Fermi level can be too high.", "The f shell of La is empty in the free atom, so its count is mixed in from other states, and its weight in the filled states and at the Fermi level depends much on the projection.", "These states are calculated without spin–orbit coupling, which would split Ta 5d."], "structure": {"cell": {"a": 3.255, "c": 17.569}, "sites": [["La", "3a", 0, 0, 0], ["Ta", "3b", 0, 0, 0.5], ["N", "6c", 0, 0, 0.2296]], "relaxed_in": "r²SCAN", "starting_structure": "a calculated one from the Alexandria database"}, "values": {"filled_shells": {"La 5d": {"electrons_per_atom": 1.8, "centre_eV": -3.06, "lower_mark_eV": -6.3, "upper_mark_eV": -0.4}, "La 4f": {"electrons_per_atom": 0.3, "centre_eV": -2.45, "lower_mark_eV": -5.6, "upper_mark_eV": -0.3}, "Ta 5d": {"electrons_per_atom": 2.9, "centre_eV": -4.59, "lower_mark_eV": -6.6, "upper_mark_eV": -0.6}, "N 2p": {"electrons_per_atom": 4.0, "centre_eV": -4.79, "lower_mark_eV": -6.5, "upper_mark_eV": -3.0}}, "states_at_the_fermi_level_per_eV_per_atom": 0.36, "mean_states_per_eV_per_atom_in_ranges_from_the_fermi_level": {"−1.5 to 0 eV": 0.27, "−0.3 to 0 eV": 0.32, "0 to 0.3 eV": 0.37, "0 to 1.5 eV": 0.44}, "shares_at_the_fermi_level_percent": {"Ta 5d": 47, "La 5d": 26, "N 2p": 13, "La 4f": 9, "the rest": 4}, "states_at_the_fermi_level_per_eV_per_atom_of_its_element": {"La 5d": 0.38, "La 4f": 0.13, "Ta 5d": 0.68, "N 2p": 0.093}}, "ground_state": {"method": "r²SCAN", "program": "our DFT code", "energy_above_hull_meV_per_atom": 119, "magnetic_order": "none"}, "notes_on_the_results": {"notes": ["Within 1.5 eV of the Fermi level the density of states, per eV and atom and averaged over about 0.1 eV, is highest (0.65) at the upper end of that range. Within 1.5 eV of the Fermi level it is lowest (0.16) at the lower end of that range.", "The remaining notes are on the crystal's structure and ground state.", "Another structure of this formula, one from Alexandria in space group Pnma, lies 65 meV per atom below the crystal."]}, "run_times": {"this_property": ["Our DFT code, r²SCAN single point with density of states (4 atoms, 13×13×13 k-mesh, 23×23×23 k-mesh for the density of states): 20 s on 16 vCPUs (Intel Xeon)."]}}